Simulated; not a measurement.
{"formula": "MoS2", "space_group": "P6_3/mmc", "property": "point defect", "of": {"defect": "interstitial Ag"}, "method": {"name": "HSE06 supercell at one k-point, with the atoms relaxed from where r²SCAN+rVV10 left them after a search in PBEsol, and corrected for its size, with r²SCAN+rVV10's changes of energy in a larger supercell of 114 atoms", "program": "VASP 6.6.1, with our DFT code for the band gap and the permittivities, and pydefect 0.10.1 for the correction", "known_error": "Twelve levels of V to Ni in five semiconductors, none an oxide or halide, lay 0.2 eV too near the valence band on average and up to 0.75; those tests had no larger supercell, no relaxation in the hybrid and no 4d or 5d guest. This method failed a later check on impurities of many sorts, though it would have passed without the cases in Ge. It missed 11 of 52 measured levels, and we allowed at most a fifth. With each missed one put at a band edge, it was off by 17% of the gap on average, and a guess of mid-gap by 24%. That leaves out 54 more, which it hadn't settled or hadn't been run for. Of the 33 in hosts other than Ge it missed 2, and was off by 9%, against that guess's 24%."}, "notes": ["Charges from +3 to −1 were calculated, in a supercell of 54 atoms whose images lie 9.5 Å apart. There, at one mean-value k-point, away from Γ, VASP relaxed twelve defect structures with PBEsol, and then, with r²SCAN+rVV10, the best at each charge that the defect held. A relaxation stops, often at its first step in the second functional, once it is predicted to gain under 4 meV more in the first or 8 meV in the second, and that gain is counted. One that runs out of steps may have up to 50 meV left. The size correction (after Kumagai and Oba) uses a static permittivity of 5.8 to 14.8 by axis.", "Where Ag has a partly filled d or f shell, its levels are less sure, since its starting structures and spins come from semilocal functionals, and a hybrid too can misplace such a shell.", "Each charge's spin was chosen at a k-point that splits degenerate levels, and in PBEsol unless another came close there, so a higher one may be the true one. Only its likeliest places were calculated, so a lower one may have been missed. Only the nearest neighbours are listed, so longer bonds may be left out."], "caution": "Some of these results are doubtful; see the notes after them.", "structure": {"cell": {"a": 3.173, "c": 12.435}, "sites": [["Mo", "2c", "1/3", "2/3", 0.25], ["S", "4f", "1/3", "2/3", 0.6249]], "relaxed_in": "r²SCAN+rVV10", "starting_structure": "a measured one from the Crystallography Open Database"}, "values": {"host_band_gap_eV": 1.45, "stable_charges": [1, 0], "transition_levels": [{"charges": "+1/0", "above_valence_band_eV": null, "below_conduction_band_eV": null}]}, "ground_state": {"method": "r²SCAN+rVV10", "program": "our DFT code", "energy_above_hull_meV_per_atom": 0, "magnetic_order": "none"}, "notes_on_the_results": {"notes": ["VASP then relaxed the perfect cell and three of the defect's structures in HSE06, on the same lattice but without dispersion forces. The perfect cell's atoms moved by up to 0.02 Å, which gained 0.19 eV, and the defect's structures were given the same moves beforehand. The valence-band top is the perfect cell's highest level, moved by r²SCAN's step from its k-point to the true top. The gap of 1.45 eV is HSE06's by our DFT code on r²SCAN's structure, less the 0.02 eV by which relaxing narrowed it at the cell's k-point.", "A carrier is widely spread in the hybrid. In so small a cell its exchange with itself and the size correction then make its level too deep, so that isn't settled.", "With r²SCAN+rVV10, VASP also relaxed the states that are stable or nearly so in a larger supercell, of 114 atoms whose images lie 13.8 Å apart, and corrected them likewise. That changed their energies by +0.13 eV at +1, +0.01 eV at 0 and +0.01 eV at −1. HSE06 wasn't run in that cell, and its energies at those charges are given the same changes.", "As the Fermi level rises through the gap, the defect's charge goes from +1 to 0. (+1/0) isn't settled, and came out 1.34 eV above the valence-band top and 0.11 eV below the conduction-band bottom. No negative state was found to be stable in the gap (though the crossing (0/−1) lies only 0.08 eV inside the conduction band).", "Counting from the valence-band top, the study from r²SCAN+rVV10's energies, in HSE06's gap of 1.47 eV on r²SCAN's structure, has (+1/0) shallow, about 0.09 eV from the conduction-band bottom by a hydrogen-like model.", "At a charge of +1, it has 6 S at 2.55 Å. At a charge of 0, with one unpaired electron, it has 6 S at 2.54 Å.", "The defect's own relaxation in HSE06 gained 0.00 eV at +1, 0.00 eV at 0 and 0.01 eV at −1. At a charge of 0 a carrier has a wide orbital, which in so small a cell gains up to 0.13 eV too much by exchange with itself, so it may be bound that much less.", "The functionals r²SCAN+rVV10 and HSE06 agree that this defect can turn positive (a donor level), and that it is stable at a charge of +1 and 0. A level counts here however deep it is, and needn't dope the crystal. No level has a value in two of them. These results aren't independent: the hybrid starts from r²SCAN+rVV10's structures and spins and tries no other charge, and r²SCAN+rVV10 takes HSE06's band edges. The defect wasn't calculated in DD-RSH-CAM.", "Across a series of dopants between the atoms in this crystal, r²SCAN+rVV10 and HSE06 mostly agree on the trend of the levels that both give as values. Among 18 dopants, 64 pairs of those levels have the same charges and lie at least 5% of the gap apart in some functional, and both put 55 of these pairs in the same order. That leaves out any level that one of them doesn't settle, on which they may agree less. On whether a dopant can turn positive, negative, both or neither anywhere in the gap, they agree for 22 of the 23 whose stable charges both give. DD-RSH-CAM has too few of those levels to be compared.", "The remaining notes are on the crystal's structure and ground state.", "At its size, the gap in r²SCAN+rVV10 is typically 20 to 40% too narrow, by our tests, and can be under half the real one."]}, "run_times": {"this_property": ["Our DFT code, r²SCAN single point, 2 runs (6 atoms): 4 s (98 k-points) and 9 s (432 k-points) on 4 vCPUs (Intel Xeon).", "Our DFT code, r²SCAN single point with band energies, 4 runs (6 atoms): from 7 s (98 k-points, bands at 8 k-points) to 11 s (98 k-points, bands at 79 k-points) on 4 vCPUs (Intel Xeon), summing to 34 s.", "Our DFT code, HSE06 single point with band energies (6 atoms, 243 k-points, bands at 4 k-points): 47 s on 16 vCPUs (Intel Xeon).", "Our DFT code, r²SCAN DFPT Γ-point phonons, permittivity and Born charges with their ground state (6 atoms, 243 k-points, further k-points of its own for the field's response): 12 s on 16 vCPUs (Intel Xeon).", "pydefect, finite-size charge corrections, 17 runs: 2 to 3 s each on 4 vCPUs (AMD EPYC), summing to 44 s.", "Its runs, timed or not, include those on the perfect crystal, and the semilocal search for the defect's structures."]}}